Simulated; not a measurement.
{"title": "H* + H* → H₂(g), at two neighbouring atoms of a step's edge (Ge–H and Ge–H) on H-covered Si(001)-2×1 with unrebonded SB steps", "sort": "recombinative desorption", "process": "epitaxy on Si from the vapour, or its doping, pretreatment or contamination", "equation": "H* + H* → H₂(g)", "surface": "H-covered Si(001)-2×1 with unrebonded SB steps: a strip of the top layer, three dimers long, that repeats every eight surface spacings. The steps cross its dimer rows, and each atom of their edges keeps a dangling bond. Each dangling bond bears H. The site is two neighbouring atoms of a step's edge (Ge and Ge), which each bear H. In the equation, * marks a group on the surface.", "series": [{"series": "recombinative desorption, as the face changes (reaction: H* + H* → H₂(g); crystal: Si; cover of the other sites: H; site's atoms: Ge and Ge)", "what_changes": "the face", "here": "(001)-2×1 with unrebonded SB steps, at two neighbouring atoms of a step's edge (Ge–H and Ge–H)"}, {"series": "recombinative desorption, as the site's atoms change (reaction: H* + H* → H₂(g); crystal: Si; face: (001)-2×1 with unrebonded SB steps; cover of the other sites: H; site: two neighbouring atoms of a step's edge)", "what_changes": "the site's atoms", "here": "at two neighbouring atoms of a step's edge (Ge–H and Ge–H)"}, {"series": "recombinative desorption, as the reaction changes (crystal: Si; face: (001)-2×1 with unrebonded SB steps; cover of the other sites: H; site: two neighbouring atoms of a step's edge; site's atoms: Ge and Ge)", "what_changes": "the reaction", "here": "H* + H* → H₂(g), at two neighbouring atoms of a step's edge (Ge–H and Ge–H)"}], "method": {"slab": "The slab has 7 atomic layers, and was built at the bulk's r²SCAN+rVV10 lattice constants. Its lowest two layers are held, as is the underside's ending of H. The top's reconstruction and cover were chosen, and weren't tested against others. For this record DFT relaxed all but the 128 held atoms of the slab's 304 (Ge₂Si₂₀₂H₁₀₀), in a periodic cell of 15.37 by 30.75 Å at 90° (4.73 nm²) that is 22.5 Å high.", "dft": "Plane-wave PAW DFT in our DFT code, with a cutoff of 510 eV (around which the plane waves fade out), the single k-point (0.25, 0.25), Gaussian smearing of 0.02 eV and a dipole correction. Each gas is one molecule in a box, at the same cutoff. Structures were converged on r²SCAN+rVV10's own forces, to 0.03 eV/Å unless a doubt says otherwise, by our optimiser, in which a learned potential only chooses the next point. Each energy is then a single point with a search for lower electronic states, magnetic ones included. The values in HSE06-D3(BJ), rev-vdW-DF2 and RPBE are such single points on r²SCAN+rVV10's structures, and not those methods' own minima or saddles. RPBE has no dispersion term, so can put a state that dispersion binds, as it does a large adsorbed molecule, far too high.", "search": "Paths were searched with the potential PET-MAD (PET-MAD-S 1.6, learned from r²SCAN without spin), with D3(BJ) added. From 1 choice of reacting atoms it relaxed 95 poses with the bonds half made, tried to climb from 1 of them to saddles, and drove the bonds from 10 other starts, and found 11 paths, repeats included. One of the lowest paths was then tried in DFT. Each saddle has a negative curvature in DFT, and was followed down on both sides. A lower path, or another reaction altogether, may exist.", "clusters": "A value “on a cluster” is the slab's in HSE06-D3(BJ), plus the named method's less HSE06-D3(BJ)'s on H14Ge2Si5, which is cut from each structure around the reacting atoms, with H on its 10 cut bonds. A gas is its own cluster. Those runs are our DFT code's, all-electron and scalar-relativistic, with the functionals in x2c-TZVPPall with added diffuse functions, and with no counterpoise correction. CCSD(T) is on restricted Hartree–Fock orbitals, with a frozen core and frozen natural orbitals, in x2c-TZVPPall, and MP2 adds the step to x2c-QZVPPall with diffuse functions, without extrapolating. Whatever the cluster leaves out, such as most of a molecule's binding by dispersion, stays the hybrid's. As a test of the cut, the change from r²SCAN+rVV10 to HSE06-D3(BJ) in the barrier differs by 0.07 eV between cluster and slab, or 4% of that value.", "zero_point_terms": "They are harmonic, from the vibrations of 11 atoms at and around the reacting bonds, with all the others held. Each is for r²SCAN+rVV10's own states, and needn't suit a method whose value is between others.", "warnings": "The optimiser's points go through the program's interface for dynamics, which can warn of a trajectory's energy whenever the search jumps to an unrelated structure. A real change of electronic state at a given structure shows against its single point, and is then listed as a doubt."}, "known_errors": ["This sort of step missed our check against measurements. Against 6 measured barriers to the desorption of H₂ from Si, Ge and diamond, and of HCl and HBr from Ge, with zero-point terms added and the lowest of our mechanisms for each, r²SCAN+rVV10 was off by 0.33 eV on average (15% of their mean size), and too high in 4. On the same structures the error was 0.34 eV (15%) in HSE06-D3(BJ), 0.43 eV (19%) in rev-vdW-DF2, 0.49 eV (21%) in RPBE. Of 8 differences over 0.3 eV between those cases, r²SCAN+rVV10 had the right sign in 8, and was off by 0.63 eV (39%) on average. Most of the references rest on desorption peaks with an assumed prefactor, and are uncertain by about 15%. The largest misses, on diamond, are each for one mechanism. ", "In 94 random steps of this kind, a second search with two to four times the tries found a path more than 0.1 eV lower, or one with no barrier, in 6, where barriers averaged 1.0 eV. Six slower ones hadn't ended, and neither search can find a mechanism that wasn't among its routes.", "On our structures, mostly of non-metals, VASP's single points repeated 133 of r²SCAN+rVV10's barriers to 0.008 eV on average (1% of their mean size), and 159 reaction energies to 0.012 eV (1%). A finer k-mesh moved such values by under 0.01 eV on average (under 1%), and by 0.17 eV at most.", "Energies are electronic ones, extrapolated to no smearing, with no zero-point, thermal or entropy terms and no spin–orbit coupling. They hold for this slab and coverage, and the slab's size wasn't varied for this case."], "doubts": ["Some of these results are doubtful; see the notes after them."], "reacting_bonds": {"site_and_mechanism": "the two groups join and leave", "bonds_to_form": ["H303–H304"], "bonds_to_break": ["Ge27–H303", "Ge28–H304"]}, "outcome": "One saddle was found on the path.", "values": [{"quantity": "barrier", "definition": "The energy of the saddle less that of the surface before the step.", "eV": {"r²SCAN+rVV10": 1.9, "CCSD(T) on a cluster": null, "HSE06-D3(BJ)": 1.92, "rev-vdW-DF2": 1.58, "RPBE": 1.65, "ωB97M-V on a cluster": 2.25}, "agreement": "The slab's 3 methods with dispersion span 0.34 eV, or 18% of r²SCAN+rVV10's value.", "zero_point_term_to_add_eV": {"r²SCAN+rVV10": -0.06}}, {"quantity": "reverse barrier", "definition": "The energy of the saddle less that of the path's end.", "eV": {"r²SCAN+rVV10": 0.02, "CCSD(T) on a cluster": null, "HSE06-D3(BJ)": 0.06, "rev-vdW-DF2": 0.05, "RPBE": 0.11, "ωB97M-V on a cluster": 0.31}, "agreement": "The slab's 3 methods with dispersion span 0.04 eV.", "zero_point_term_to_add_eV": {"r²SCAN+rVV10": 0.01}}, {"quantity": "largest rise", "definition": "Each method's own largest rise from one state to a later one, between the reactants and the products, among the states that it calculated. In r²SCAN+rVV10 it's from the surface before the step to the saddle.", "eV": {"r²SCAN+rVV10": 1.9, "CCSD(T) on a cluster": null, "HSE06-D3(BJ)": 1.92, "rev-vdW-DF2": 1.63, "RPBE": 1.65, "ωB97M-V on a cluster": 2.25}, "agreement": "The slab's 3 methods with dispersion span 0.29 eV, or 15% of r²SCAN+rVV10's value.", "zero_point_term_to_add_eV": {"r²SCAN+rVV10": -0.06}}, {"quantity": "reaction energy", "definition": "The energy of the products apart less that of the surface before the step. It's negative where the step releases energy. The surface after is the lowest of 3 relaxed forms.", "eV": {"r²SCAN+rVV10": 1.74, "CCSD(T) on a cluster": null, "HSE06-D3(BJ)": 1.8, "rev-vdW-DF2": 1.63, "RPBE": 1.41, "ωB97M-V on a cluster": null}, "agreement": "The slab's 3 methods with dispersion agree on the sign, and span 0.17 eV, or 10% of r²SCAN+rVV10's value. RPBE, without dispersion, has the same sign as r²SCAN+rVV10.", "zero_point_term_to_add_eV": {"r²SCAN+rVV10": -0.14}}, {"quantity": "reaction energy before anything leaves", "definition": "The energy of the path's end less that of the surface before the step.", "eV": {"r²SCAN+rVV10": 1.88, "CCSD(T) on a cluster": 2.01, "HSE06-D3(BJ)": 1.86, "rev-vdW-DF2": 1.53, "RPBE": 1.54, "ωB97M-V on a cluster": 1.94}, "agreement": "The slab's 3 methods with dispersion agree on the sign, and span 0.35 eV, or 19% of r²SCAN+rVV10's value. RPBE, without dispersion, has the same sign as r²SCAN+rVV10.", "zero_point_term_to_add_eV": {"r²SCAN+rVV10": -0.07}}, {"quantity": "desorption energy of what leaves", "definition": "The energy of the products apart less that of the path's end. It includes the surface's relaxation afterwards, and no barrier to it was searched for.", "eV": {"r²SCAN+rVV10": -0.14, "CCSD(T) on a cluster": null, "HSE06-D3(BJ)": -0.06, "rev-vdW-DF2": 0.1, "RPBE": -0.13, "ωB97M-V on a cluster": null}, "agreement": "The slab's 3 methods with dispersion disagree on the sign, and span 0.24 eV, or 171% of r²SCAN+rVV10's value. RPBE, without dispersion, has the same sign as r²SCAN+rVV10.", "zero_point_term_to_add_eV": {"r²SCAN+rVV10": -0.06}}], "rate_constants": {"about": "log₁₀ of rates in s⁻¹ over one saddle at one site, by harmonic transition-state theory. Each takes its method's energies, and r²SCAN+rVV10's quantum vibrations of the atoms that the zero-point terms cover, with those under 50 cm⁻¹ raised to that. The spread is that of the methods with dispersion. It isn't the whole error, since tunnelling, other paths, anharmonic motion and the other atoms' entropy are left out. None is given where a barrier is too low for the theory, or from a molecule that the method binds by under 3kT. They haven't been checked against measurements, and aren't rates of growth or etching.", "tables": [{"of": "From the surface before the step over the saddle.", "rates": [{"celsius": 400, "log10_per_second": {"r²SCAN+rVV10": -0.5, "HSE06-D3(BJ)": -0.6, "rev-vdW-DF2": 2.0, "RPBE": 1.4, "ωB97M-V on a cluster": -3.1}, "spread_in_decades": 5.1}, {"celsius": 600, "log10_per_second": {"r²SCAN+rVV10": 2.8, "HSE06-D3(BJ)": 2.7, "rev-vdW-DF2": 4.7, "RPBE": 4.3, "ωB97M-V on a cluster": 0.8}, "spread_in_decades": 3.9}, {"celsius": 800, "log10_per_second": {"r²SCAN+rVV10": 4.9, "HSE06-D3(BJ)": 4.8, "rev-vdW-DF2": 6.4, "RPBE": 6.1, "ωB97M-V on a cluster": 3.3}, "spread_in_decades": 3.1}, {"celsius": 1000, "log10_per_second": {"r²SCAN+rVV10": 6.3, "HSE06-D3(BJ)": 6.3, "rev-vdW-DF2": 7.6, "RPBE": 7.3, "ωB97M-V on a cluster": 4.9}, "spread_in_decades": 2.7}]}]}, "notes": ["CCSD(T) on a cluster gave no energy for the saddle and the surface after the step. Its T₁ diagnostic of 0.041 is too large for one reference to be trusted.", "ωB97M-V on a cluster gave no energy for the surface after the step. A closed shell or a doublet on the cluster can't stand for the slab's spin."], "states": {"about": "All of these are r²SCAN+rVV10's, unless a key names another method. An atom's number is its place in the cell, and a bonded neighbour is any atom within about 1.3 times the sum of the covalent radii, which at a saddle can be a mere contact. Energies count from the surface before the step, with any arriving gas far away. An imaginary wavenumber is from DFT's curvature along a direction that the optimiser's model gave, so its size is a lower limit. Stiff vibrations are the harmonic ones above 1300 cm⁻¹, of the atoms around the reacting bonds alone. Bader's charges are left out where their basins were doubtful, and on a slab with covalent bonds between like atoms, where their signs can mislead. Löwdin's are on another scale, and are too positive by the electrons that their orbitals miss, as their mean shows. Atoms' moments are Hirshfeld's. A slab's gap and edges are those of the whole thin slab at its k-points, surface states and underside included, so they aren't the material's own. Those points omit Γ, so they can overstate even the slab's gap, and serve only to compare states. Where a molecule has no bound empty level, its LUMO is a state of its box. The dipole is the whole cell's, and is positive where its positive end is on top.", "in_order": [{"state": "the surface before the step", "is": "a minimum", "energy_eV": 0.0, "lengths_Å": {"H303–H304": 3.69, "Ge27–H303": 1.54, "Ge28–H304": 1.54}, "stiff_vibrations_per_cm": [2041, 2044, 2160, 2167], "bonded_neighbours_Å": {"Ge27": "H303 1.54, Si59 2.38, Si58 2.39, Si3 2.40", "Ge28": "H304 1.54, Si59 2.38, Si60 2.39, Si4 2.40", "H303": "Ge27 1.54", "H304": "Ge28 1.54"}, "loewdin_charges_e": {"Ge27": 0.01, "Ge28": 0.01, "H303": -0.02, "H304": -0.02, "mean of all atoms": 0.04}, "gap_eV": {"r²SCAN+rVV10": 1.98, "HSE06-D3(BJ)": 2.43}, "band_edges_from_the_vacuum_eV": {"r²SCAN+rVV10": {"highest_filled": -5.39, "lowest_empty": -3.42}, "HSE06-D3(BJ)": {"highest_filled": -5.65, "lowest_empty": -3.22}}, "dipole_e_Å": 0.44}, {"state": "the path's start", "is": "a minimum", "energy_eV": 0.0, "lengths_Å": {"H303–H304": 3.68, "Ge27–H303": 1.54, "Ge28–H304": 1.54}}, {"state": "the saddle", "is": "a saddle", "energy_eV": 1.9, "lengths_Å": {"H303–H304": 0.79, "Ge27–H303": 2.32, "Ge28–H304": 2.38}, "angles_deg": {"Ge27–H303–H304": 119, "Ge28–H304–H303": 138}, "imaginary_wavenumber_per_cm": 56, "stiff_vibrations_per_cm": [2147, 2168, 3500], "bonded_neighbours_Å": {"Ge27": "Si59 2.34, Si58 2.38, Si3 2.38", "Ge28": "Si59 2.37, Si4 2.43, Si60 2.43", "H303": "H304 0.79", "H304": "H303 0.79"}, "loewdin_charges_e": {"Ge27": 0.07, "Ge28": -0.21, "H303": 0.0, "H304": 0.05, "mean of all atoms": 0.04}, "gap_eV": {"r²SCAN+rVV10": 0.79, "HSE06-D3(BJ)": 1.05}, "dipole_e_Å": 0.4}, {"state": "the path's end", "is": "a minimum", "energy_eV": 1.88, "lengths_Å": {"H303–H304": 0.75, "Ge27–H303": 2.83, "Ge28–H304": 2.82}, "stiff_vibrations_per_cm": [2138, 2168, 4204], "bonded_neighbours_Å": {"Ge27": "Si59 2.34, Si58 2.37, Si3 2.37", "Ge28": "Si59 2.40, Si60 2.44, Si4 2.45", "H303": "H304 0.75", "H304": "H303 0.75"}, "loewdin_charges_e": {"Ge27": 0.15, "Ge28": -0.25, "H303": 0.02, "H304": 0.04, "mean of all atoms": 0.04}, "gap_eV": {"r²SCAN+rVV10": 0.65, "HSE06-D3(BJ)": 1.0}, "dipole_e_Å": 0.39}, {"state": "the surface after the step", "is": "a minimum", "stiff_vibrations_per_cm": [2159, 2166], "bonded_neighbours_Å": {"Ge27": "Si59 2.37, Si3 2.39, Si58 2.39", "Ge28": "Si59 2.37, Si4 2.39, Si60 2.39"}, "loewdin_charges_e": {"Ge27": -0.07, "Ge28": -0.07, "mean of all atoms": 0.04}, "moments_muB": {"cell": 2.0, "Ge27": 0.56, "Ge28": 0.56}, "gap_eV": {"r²SCAN+rVV10": 0.95, "HSE06-D3(BJ)": 1.32}, "band_edges_from_the_vacuum_eV": {"r²SCAN+rVV10": {"highest_filled": -5.02, "lowest_empty": -4.07}, "HSE06-D3(BJ)": {"highest_filled": -5.2, "lowest_empty": -3.89}}, "dipole_e_Å": 0.43}, {"state": "the leaving gas", "is": "a molecule of H₂", "lengths_Å": {"H303–H304": 0.74}, "stiff_vibrations_per_cm": [4430], "bonded_neighbours_Å": {"H303": "H304 0.74", "H304": "H303 0.74"}, "loewdin_charges_e": {"H303": 0.04, "H304": 0.04, "mean of all atoms": 0.04}, "homo_lumo_gap_eV": {"r²SCAN+rVV10": 10.91, "HSE06-D3(BJ)": 11.48}}]}, "structures": {"about": "Positions in Å of the reacting groups and the atoms that hold them, with the vacuum along +z. The slab is periodic in its plane, so two bonded atoms may be printed a cell apart. The minima and saddles are r²SCAN+rVV10's.", "the path's start": "Si3 8.41 15.42 15.03; Si4 10.81 15.42 15.03; Ge27 7.74 13.48 13.80; Ge28 11.48 13.48 13.80; Si58 5.74 13.48 12.49; Si59 9.61 13.38 12.33; Si60 13.48 13.48 12.49; H303 7.77 12.22 14.69; H304 11.45 12.22 14.69", "the saddle": "Si3 8.45 15.46 15.00; Si4 10.86 15.35 14.98; Ge27 7.79 13.69 13.56; Ge28 11.47 13.24 13.95; Si58 5.69 13.44 12.47; Si59 9.75 13.38 12.32; Si60 13.42 13.47 12.53; H303 8.84 12.16 14.96; H304 9.62 12.13 14.97", "the path's end": "Si3 8.48 15.47 15.00; Si4 10.88 15.32 14.97; Ge27 7.79 13.78 13.47; Ge28 11.51 13.14 14.06; Si58 5.68 13.45 12.45; Si59 9.81 13.33 12.38; Si60 13.39 13.49 12.54; H303 8.54 11.93 15.47; H304 9.28 11.98 15.34"}, "notes_on_the_results": {"doubts": ["A further relaxation, which began with an unpaired electron on each lone dangling bond, lowered the surface after the step by 0.23 eV in r²SCAN+rVV10, and the values use that form. The way to it wasn't calculated, and any other state with two such bonds may be too high by about as much.", "The products apart lie below the path's end, so the surface or the molecule has rearranged, and the desorption energy is no plain binding energy.", "The total spin changes between the path's end and the products apart. The crossing between the spin states wasn't calculated, and may lie higher or slow the step.", "The program warned of the electronic state or energy of the surface after the step (changed order)."]}, "run_times": ["relaxations with the learned potential PET-MAD and D3(BJ) (304 atoms): 52 s on 8 vCPUs (AMD EPYC).", "search for the step's paths with the learned potential PET-MAD and D3(BJ) (304 atoms): 1,324 s on 16 vCPUs (AMD EPYC).", "r²SCAN+rVV10 relaxation in our DFT code, with the learned potential PET-MAD choosing the steps, 6 runs (302 to 304 atoms): 152 to 1,088 s each on 16 vCPUs (AMD EPYC, Intel Xeon).", "a run of our DFT code that needed more memory, 11 runs (302 to 304 atoms): 164 to 1,437 s each on 16 vCPUs (AMD EPYC, Intel Xeon).", "r²SCAN+rVV10 single point in our DFT code, with a search for lower electronic states, 9 runs (302 to 304 atoms): 188 to 975 s each on 32 vCPUs (AMD EPYC, Intel Xeon).", "r²SCAN+rVV10 search for saddles and their ends in our DFT code, with the learned potential PET-MAD choosing the steps (304 atoms): 1,142 s on 16 vCPUs (AMD EPYC).", "r²SCAN+rVV10 relaxation of a molecule in our DFT code, with the learned potential PET-MAD choosing the steps (2 atoms): 19 s on 8 vCPUs (AMD EPYC).", "r²SCAN+rVV10 single point of a molecule in our DFT code, with a search for lower electronic states (2 atoms): 24 s on 8 vCPUs (AMD EPYC).", "rev-vdW-DF2 single point of a molecule in our DFT code, with a search for lower electronic states (2 atoms): 16 s on 8 vCPUs (AMD EPYC).", "RPBE single point of a molecule in our DFT code, with a search for lower electronic states (2 atoms): 11 s on 8 vCPUs (AMD EPYC).", "HSE06-D3(BJ) single point of a molecule in our DFT code, with a search for lower electronic states (2 atoms): 14 s on 8 vCPUs (AMD EPYC).", "rev-vdW-DF2 single point in our DFT code, with a search for lower electronic states (304 atoms): 131 s on 32 vCPUs (AMD EPYC).", "RPBE single point in our DFT code, with a search for lower electronic states (304 atoms): 241 s on 16 vCPUs (AMD EPYC).", "HSE06-D3(BJ) single point in our DFT code, with a search for lower electronic states (304 atoms): 44 s on one H200.", "rev-vdW-DF2 single points on 3 structures in our DFT code, with a search for lower electronic states (304 atoms): 2,149 s on 32 vCPUs (Intel Xeon).", "RPBE single points on 3 structures in our DFT code, with a search for lower electronic states (304 atoms): 1,001 s on 16 vCPUs (AMD EPYC).", "HSE06-D3(BJ) single points on 3 structures in our DFT code, with a search for lower electronic states (304 atoms): 5,395 s on 32 vCPUs (AMD EPYC).", "r²SCAN+rVV10 force constants by finite differences in our DFT code, 4 runs (302 to 304 atoms): 2,693 to 7,263 s each on 16 vCPUs (AMD EPYC).", "r²SCAN+rVV10 force constants by finite differences in our DFT code (2 atoms): 38 s on 8 vCPUs (AMD EPYC).", "single points of a molecule or a capped cluster in HSE06-D3(BJ), ωB97M-V, r²SCAN+rVV10, in a triple-zeta basis, in our DFT code, 4 runs (2 to 21 atoms): 5 to 34 s each on 8 vCPUs (AMD EPYC, Intel Xeon).", "CCSD(T) of a molecule or a capped cluster in a triple-zeta basis, with MP2 in a quadruple-zeta one, in our DFT code, 3 runs (21 atoms): 147 to 238 s each on 16 vCPUs (AMD EPYC).", "CCSD(T) of a molecule or a capped cluster in a triple-zeta basis, with MP2 in a quadruple-zeta one, in our DFT code (2 atoms): 5 s on 8 vCPUs (AMD EPYC)."]}